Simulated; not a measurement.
{"formula": "Fe2RhCu", "space_group": "I4/mmm", "property": "optical response and colour of a metal", "method": {"name": "r²SCAN", "program": "dft", "known_error": "In our tests on 21 metals, its reflectance near 633 nm missed the measured one by 4 percentage points in the median, but by 19 to 28 in copper, TiN and AuAl₂, and in an earlier test by 38 in VN."}, "notes": ["The spectrum is that of independent particles, without local fields or spin–orbit coupling. The free electrons' damping isn't calculated, but taken as 0.1 eV. The transitions between bands are smeared by 0.1 eV, and their lifetimes, which would smooth peaks and dips, are left out.", "A reflectance is a flat surface's at normal incidence, and the colour is that of its mirror reflection in daylight. They and ε are means over polarisations. The film is free-standing and has that mean ε, and the sunlight is AM1.5G. The sphere is far smaller than the wavelength, and a value for a range is a mean over photon energy.", "r²SCAN puts the filled d bands of Cu too high, so any transitions from them begin too low, in a true metal by some tenths of an eV. These are the figures of the magnetic order that is given, and can change much with that order. The plasma energy and colour can be far off if the moments are false.", "The lowest plasmon is taken as the first energy at which ε₁ rises through zero with an ε₂ under 2, or under 5 if that zero is sharp.", "The remaining notes are on the crystal's structure and ground state.", "r²SCAN puts the magnetic metals Cr, Fe and Co too low in energy beside many of their compounds, so one that has been made can seem unstable, most of all where that element is among its competing phases.", "r²SCAN can give a metal moments that are too large, or that the real one lacks, and can choose the wrong order."], "caution": "The crystal's structure or ground state is in some doubt; see the notes after the results.", "values": {"unscreened_plasma_energy_of_free_electrons_eV": 6.16, "least_unscreened_plasma_energy_over_polarisations_eV": 6.03, "polarisation_of_plasmon_and_onset": "none, as they are those of the mean ε", "lowest_plasmon_eV": null, "interband_onset_eV": null, "reflectance_percent": {"450 nm": 57, "550 nm": 58, "633 nm": 62, "650 nm": 62}, "permittivity_at_633_nm": {"ε1": -6.9, "ε2": 23}, "interband_ε2": {"0.5 eV": 36, "0.75 eV": 26, "1 eV": 23, "1.25 eV": 28, "1.5 eV": 32, "2 eV": 22, "3 eV": 15, "5 eV": 6.9}, "plasmonic_quality_−ε1/ε2_at_633_nm": 0.3, "colour_CIELAB": {"L*": 81, "a*": 2, "b*": 2, "C*": 3}, "sunlight_absorbed_by_an_opaque_piece_percent": 36, "daylight_through_a_10_nm_film_percent": 21, "width_of_hyperbolic_range_eV": 0.0, "absorption_of_a_small_sphere_in_water_um2_per_um3": {"400 to 700 nm": 14, "700 to 1350 nm": 4.6}, "mean_interband_ε2_from_800_to_2500_nm": 28}, "structure": {"cell": {"a": 3.7, "c": 7.32}, "sites": [["Fe", "4d", 0, 0.5, 0.25], ["Rh", "2a", 0, 0, 0], ["Cu", "2b", 0, 0, 0.5]], "relaxed_in": "r²SCAN", "starting_structure": "a calculated one from the Alexandria database"}, "ground_state": {"method": "r²SCAN", "program": "dft", "energy_above_hull_meV_per_atom": 105, "magnetic_order": "ferromagnetic"}, "notes_on_the_results": {"notes": ["The free electrons' plasma energy is 6.16 eV (6.2 across c and 6.0 along c). The mean ε₁ first rises through zero at 7.44 eV, but with an ε₂ of 3.3 that is too damped to count as a plasmon. With such a loss a zero counts only if its width is under a fifth of its energy, and this one's width is 3.71 eV. The mean ε has no plasmon up to 24 eV.", "Up to 8 eV, the mean ε₂ of the transitions between bands has a local peak of 32 at 1.5 eV. It is already over 1 at 0.3 eV, the lowest energy that is looked at, so no onset is given.", "The absorption of a small sphere of it in water has no strong, clear peak between 0.5 and 5 eV, but rises to 77 μm² per μm³ by 5 eV. The sphere's plasmon needs ε₁ near −3.5 and a small ε₂.", "From 7.33 eV to 7.70 eV, ε₁ is negative for one polarisation and positive for another, and that is the widest of several such stretches. But to count as hyperbolic it has to be larger in size than ε₂ in both, and no such range is 0.05 eV wide. Within that stretch it comes nearest at 7.41 eV, where ε is −0.21 + 3.2i across c and 0.21 + 3.3i along c.", "The remaining notes are on the crystal's structure and ground state.", "The ground state leaves out spin–orbit coupling, which is strong on Rh, and can change or remove the moments, and with them the order and any gap."]}, "run_times": {"this_property": ["r²SCAN single point with independent-particle optics (4 atoms, 4,500 k-points, 2,250-point k-mesh for the optics, 71 bands, k·p interpolation between the k-points, spin-polarised): 2.2 min on 4 vCPUs (AMD EPYC)."]}}